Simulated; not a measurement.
{"formula": "CrCoIr3", "space_group": "P-1", "property": "relaxed structure and formation energy", "method": {"name": "r²SCAN", "program": "dft", "known_error": "On magnetic metals in our tests, it missed measured formation enthalpies by 0.08 eV per atom and volumes by 2% on average. Its competing phases and elements may have used any of our builds. Put on one zero, their energies agreed within 0.13 meV per atom in nine of ten, but about one magnetic run in fifty ended in another state."}, "notes": ["A learned potential took the relaxation's first steps, and DFT finished it. No distortion of lower symmetry was looked for, except any that an order of spins or orbitals brings, so the crystal may be unstable against one.", "The values with spin–orbit coupling rest on a further run, with no atom moved and the spins started along c. All the others leave it out.", "The hull is built from a list of measured and predicted phases of these elements, in the same method. Most of those were relaxed by a learned potential and then loosely by DFT, which in a few left the potential's cell as it was.", "In our tests the cohesive energies of 22 transition metals missed by 0.4 eV per atom on average, and a compound carries its elements' errors in proportion.", "The states at the Fermi level are averaged over about 0.1 eV.", "A label such as Ir1 counts that element's sites, in the structure's order.", "The formation energy is relative to antiferromagnetic bcc Cr, ferromagnetic fcc Co (lower in r²SCAN than its usual form) and fcc Ir.", "Our list of phases has no other structure of this formula, so none was compared.", "r²SCAN puts the magnetic metals Cr, Fe and Co too low in energy beside many of their compounds, so one that has been made can seem unstable, most of all where that element is among its competing phases. In our tests, the formation energies of CoSb, Co₂P, Zr₂Co, HfCo₂, FeGe, FeSi and Cr₃Si lay about 0.1 to 0.2 eV per atom above measured ones, but those of Pt's alloys with Cr or Fe (CrPt₃, FePt, FePt₃ and Fe₃Pt) lay about as far below.", "r²SCAN can give a metal moments that are too large, or that the real one lacks, and can choose the wrong order."], "values": {"formation_energy_eV_per_atom": -0.077, "energy_above_hull_meV_per_atom": 122, "cohesive_energy_eV_per_atom": 5.99, "band_gap_eV": 0.0, "states_at_fermi_level_per_eV_per_atom": 0.72, "unenhanced_sommerfeld_coefficient_mJ_per_K2_per_mol_of_atoms": 1.69, "density_g_per_cm3": 17.18, "volume_Å3_per_atom": 13.29, "magnetic_order": "antiferromagnetic", "kind_of_order_is_decided_in_this_method": true, "net_moment_μB_per_formula_unit": 0.0, "formation_energy_with_spin_orbit_eV_per_atom": -0.082, "band_gap_with_spin_orbit_eV": 0.0, "states_at_fermi_level_with_spin_orbit_per_eV_per_atom": 0.73, "dimensions_of_bonding": 3, "is_polar": false, "nearest_neighbours_Å": {"Co–Co": 2.55, "Cr–Ir": 2.6}, "neighbours": {"Cr": "9 Ir at 2.60 to 2.74 Å, 2 Co at 2.67 Å and 1 Cr at 2.72 Å [anticuboctahedron]", "Co": "1 Co at 2.55 Å, 9 Ir at 2.62 to 2.70 Å and 2 Cr at 2.67 Å [anticuboctahedron]", "Ir1": "3 Cr (1 at 2.60, 1 at 2.68 and 1 at 2.74 Å), 3 Co (1 at 2.62, 1 at 2.65 and 1 at 2.66 Å) and 6 Ir at 2.64 to 2.70 Å [anticuboctahedron]", "Ir2": "3 Cr (1 at 2.60, 1 at 2.63 and 1 at 2.68 Å), 4 Co at 2.62 to 2.70 Å and 5 Ir at 2.64 to 2.67 Å [anticuboctahedron]", "Ir3": "3 Cr (1 at 2.61, 1 at 2.67 and 1 at 2.69 Å), 7 Ir at 2.61 to 2.70 Å and 2 Co at 2.69 Å [anticuboctahedron]"}, "lowest_mixture_of_other_formulas": [{"formula": "CrIr3", "space_group": "Pm-3m", "share_of_atoms": 0.8, "formation_energy_eV_per_atom": -0.249, "structure_is_from": "the Materials Project"}, {"formula": "Co", "share_of_atoms": 0.2}], "energy_above_that_mixture_meV_per_atom": 122}, "structure": {"cell": {"a": 4.62, "b": 5.05, "c": 6.303, "alpha": 103.49, "beta": 110.87, "gamma": 90.62}, "sites": [["Cr", "2i", 0.1884, 0.4508, 0.2053], ["Co", "2i", 0.3818, 0.8563, 0.5964], ["Ir", "2i", 0.0191, 0.957, 0.2034], ["Ir", "2i", 0.2215, 0.3538, 0.5997], ["Ir", "2i", 0.4162, 0.7462, 1.0013]], "relaxed_in": "r²SCAN", "before_relaxation": {"source": "a calculated one from the Alexandria database", "space_group": "P-1", "cell": {"a": 4.634, "b": 5.031, "c": 6.304, "alpha": 103.03, "beta": 111.37, "gamma": 90.34}, "sites": [["Cr", "2i", 0.187, 0.4533, 0.2019], ["Co", "2i", 0.3873, 0.8514, 0.6003], ["Ir", "2i", 0.0247, 0.9511, 0.205], ["Ir", "2i", 0.2257, 0.3557, 0.5961], ["Ir", "2i", 0.4143, 0.7448, 0.9973]]}}, "run_times": {"relaxation_and_ground_state": ["The learned potential PET-OMat, first guess at the structure, which DFT may not use (10 atoms): 12 s on 4 vCPUs (AMD EPYC).", "r²SCAN single point (10 atoms, 80 k-points, spin-polarised): 17 s on 4 vCPUs (Intel Xeon).", "r²SCAN single point, 45 runs: from 8 s (10 atoms, 384 k-points, light settings) to 72 s (20 atoms, 192 k-points, spin-polarised, light settings) on 16 vCPUs, summing to 23 min.", "r²SCAN relaxation, 4 runs (spin-polarised): from 33 s (20 atoms, 162 k-points, 5 steps) to 3.3 min (20 atoms, 160 k-points, 5 steps) on 16 vCPUs, summing to 6.5 min.", "r²SCAN single point, 2 runs (10 atoms, spin-polarised, light settings): 46 s (330 k-points) and 66 s (324 k-points) on 16 vCPUs.", "r²SCAN single point with band energies, 2 runs (20 atoms, 384 k-points, bands at 233 k-points, spin-polarised): 76 s to 2.7 min each on 16 vCPUs.", "r²SCAN single point with density of states (20 atoms, 84 k-points, 672-point k-mesh for the density of states, spin-polarised): 61 s on 16 vCPUs (AMD EPYC).", "r²SCAN+SOC single point with density of states (20 atoms, 84 k-points, 672-point k-mesh for the density of states): 3.7 min on 16 vCPUs (AMD EPYC).", "Together these used 11 vCPU-hours."]}}